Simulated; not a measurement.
{"formula": "Y2AlSi3", "space_group": "Fmmm", "property": "Bader charges", "method": {"name": "r²SCAN, with Bader's analysis of the density", "program": "our DFT code", "known_error": "In our tests on over 100 crystals, our DFT code's and VASP's mean charges of an element differed by 0.01 e in the median, and by about 0.3 e at most, in perchlorates, where our DFT code's match a calculation with all the electrons."}, "notes": ["A Bader charge is not an oxidation state: in a salt it's usually smaller, and in an alloy it also counts how the atoms share the space.", "Our own script averages the atoms' charges, and gives any maximum of the density on a bond between two like atoms of a non-metal or metalloid to those atoms.", "Electrons between the atoms, as in an electride, count as an atom's unless the density has a maximum there."], "caution": "The crystal's structure or ground state is in some doubt; see the notes after the results.", "structure": {"cell": {"a": 8.046, "b": 8.144, "c": 14.37}, "sites": [["Y", "8f", 0.25, 0.25, 0.25], ["Y", "8g", 0.2481, 0, 0], ["Al", "8i", 0, 0, 0.3334], ["Si", "8i", 0, 0, 0.1668], ["Si", "16m", 0, 0.2476, 0.0823]], "relaxed_in": "r²SCAN", "starting_structure": "a calculated one from the Alexandria database"}, "values": {"mean_charges_e": {"Y": 1.58, "Al": 1.14, "Si": -1.43}, "mean_basin_volumes_Å3": {"Y": 16.0, "Al": 11.9, "Si": 24.6}}, "ground_state": {"method": "r²SCAN", "program": "our DFT code", "energy_above_hull_meV_per_atom": 72, "magnetic_order": "none"}, "notes_on_the_results": {"notes": ["The remaining notes are on the crystal's structure and ground state.", "Another structure of this formula, one built by analogy in space group Pnma, lies 54 meV per atom below the crystal."]}, "run_times": {"this_property": ["Our DFT code, r²SCAN single point with Bader charges (12 atoms, 400 k-points): 8 s on 16 vCPUs (AMD EPYC)."]}}